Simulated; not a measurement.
{"formula": "CuMgPtO4", "space_group": "Imma", "property": "magnetic ground state among collinear orders", "method": {"name": "r²SCAN", "program": "dft", "known_error": "On oxides and halides that come out as metals without a U in our tests, it told rightly whether a magnet has a net moment or is an antiferromagnet in 25 of 44, and gave moments to 32 of 38 that have no magnetic order. Its competing phases and elements may have used any of our builds. Put on one zero, their energies agreed within 0.13 meV per atom in nine of ten, but about one magnetic run in fifty ended in another state."}, "notes": ["The moments are spins alone, and a site's is that within a sphere whose radius is about 0.4 of its atom's shortest bond.", "A label such as O1 counts that element's sites, in the structure's order.", "The values with spin–orbit coupling rest on a further run, with no atom moved and the spins started along c. All the others leave it out.", "r²SCAN binds monovalent Cu in oxides too weakly against divalent Cu and the metal, by about 0.1 eV for each Cu atom in our test against measurement. So it makes Cu₂O unstable against CuO and Cu, though the real one is stable.", "The ground state's band edges weren't searched for again with spin–orbit coupling, so its gap with that may be too wide. The ground state's two gaps alone don't show whether spin–orbit coupling has inverted the bands.", "Without a U, r²SCAN can turn an insulating oxide or halide with moments into a metal.", "r²SCAN can give a metal moments that are too large, or that the real one lacks, and can choose the wrong order."], "caution": "Some of these results are doubtful; see the notes after them.", "values": {"magnetic_order": "antiferromagnetic", "kind_of_order_is_decided_in_this_method": true, "net_moment_μB_per_formula_unit": 0.0, "site_moments_μB": {"Cu": [0.6, -0.6], "O1": [0.11, -0.11]}, "with_spin_orbit": {"sizes_of_spin_moments_μB": {"Cu": 0.59}}, "without_it_on_the_same_k_points": {"sizes_of_spin_moments_μB": {"Cu": 0.6}}, "list_of_orders": [{"order": "the ground state's order (spins opposed in all of the Cu–Cu pairs at 3.47 Å and half at 3.93 Å)", "energy_meV_per_magnetic_atom": -11.0}, {"order": "spins opposed in half of the Cu–Cu pairs at 3.47 Å and half at 3.93 Å", "energy_meV_per_magnetic_atom": -10.7}, {"order": "spins opposed in none of the Cu–Cu pairs at 3.47 Å and half at 3.93 Å", "energy_meV_per_magnetic_atom": -10.5}, {"order": "spins opposed in half of the Cu–Cu pairs at 3.47 Å and none at 3.93 Å", "energy_meV_per_magnetic_atom": -9.0}, {"order": "parallel spins", "energy_meV_per_magnetic_atom": 0}]}, "structure": {"cell": {"a": 5.967, "b": 5.962, "c": 8.702}, "sites": [["Cu", "4e", 0, 0.25, 0.6475], ["Mg", "4c", 0.25, 0.25, 0.25], ["Pt", "4a", 0, 0, 0], ["O", "8h", 0, 0.0127, 0.2312], ["O", "8i", 0.2305, 0.25, 0.0107]], "relaxed_in": "r²SCAN", "starting_structure": "a calculated one, made by putting other elements into a structure from the Materials Project or the Crystallography Open Database and relaxing it with the learned potential PET-OMat"}, "ground_state": {"method": "r²SCAN", "program": "dft", "energy_above_hull_meV_per_atom": 72}, "notes_on_the_results": {"notes": ["By their coarse meshes of k-points, the list's energies can be several meV off.", "In a separate calculation of its elastic constants at 0 K, a strain lowered the structure's energy, so it came out mechanically unstable. These values are for it undistorted.", "Started from a learned potential's guess instead, DFT relaxes the crystal into another form, with space group Imma and 10.74 Å³ per atom, which is 14 meV per atom lower, and which the energy above the hull doesn't count. That form is antiferromagnetic, with moments of up to 0.61 μB within atomic spheres.", "Spins are opposed in all of the Cu–Cu pairs at 3.48 Å and in half at 3.93 Å. The spins form (011) layers 1.0 to 3.9 Å apart, two up and two down.", "This is the lowest state found from 12 collinear starts. The list's distances and energies, per Cu, are from rougher runs with fewer k-points, on the structure relaxed from parallel spins. With the two compared states relaxed and with the full k-points, this state lies 11.7 meV per Cu below parallel spins. The list leaves out further states, from −7.9 up."]}}